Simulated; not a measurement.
{"formula": "NpSeF", "space_group": "P-6m2", "property": "effective masses", "method": {"name": "r²SCAN without spin–orbit coupling or phonons, as the bare bands' conductivity masses, averaged over each edge's carriers at 300 K", "program": "The DFT code and BoltzTraP2 26.3.1", "known_error": "We have no test on magnets or on f bands, whose masses depend strongly on the functional."}, "notes": ["A carrier's mass is the harmonic mean over directions.", "The distance to the next band is the least at one k-point, among the states within 0.1 eV of the edge.", "The moments are held in their order, which a real crystal may have lost at 300 K. Another order, even of nearly the same energy, can halve or double a heavy mass.", "The magnetic cell is 4 times as large as the crystal's primitive cell. That folds the bands, so the next band can be the same one, brought from another wavevector.", "In reality an actinide's 5f bands are much changed by spin–orbit coupling and by correlation, which are left out, so the figures for any edge that is made of them are only a rough guide.", "The remaining notes are on the crystal's structure and ground state.", "A partly filled 5f shell has several states in r²SCAN, and a calculation can end in one that is up to 0.1 eV per atom above the lowest, with another gap and another ranking of the magnetic orders.", "The ground state's moments on neptunium are the spins alone, without the orbital moments that spin–orbit coupling brings. The real moments on neptunium, and their order, may be quite different, or they may vanish.", "r²SCAN puts the filled 5f levels of neptunium too high and the empty ones too low, so the real gap may be much wider than r²SCAN's.", "The ground state's two gaps alone don't show whether spin–orbit coupling has inverted the bands.", "With spin–orbit coupling a gap in r²SCAN is usually too narrow, unless the bands are inverted, so it needn't be nearer the real one than the gap without.", "r²SCAN can choose the wrong magnetic order, or give one to a crystal that really has none."], "caution": "Some of these results are doubtful; see the notes after them.", "structure": {"cell": {"a": 4.148, "c": 4.093}, "sites": [["Np", "1a", 0, 0, 0], ["Se", "1d", "1/3", "2/3", 0.5], ["F", "1e", "2/3", "1/3", 0]], "relaxed_in": "r²SCAN", "starting_structure": "a calculated one from the Alexandria database"}, "values": {"electron_mass_mₑ": 0.38, "electron_masses_by_direction_mₑ": {"in the ab plane": 0.55, "along c": 0.24}, "electron_density_of_states_mass_mₑ": 0.39, "effective_density_of_conduction_states_at_300_K_per_cm3": 6.1e+18, "distance_to_the_next_conduction_band_of_its_spin_eV": 0.63, "hole_mass_mₑ": 2.1, "hole_masses_by_direction_mₑ": {"in the ab plane": 35, "along c": 0.73}, "hole_density_of_states_mass_mₑ": 5.8, "effective_density_of_valence_states_at_300_K_per_cm3": 3.5e+20, "distance_to_the_next_valence_band_of_its_spin_eV": 0.0}, "ground_state": {"method": "r²SCAN", "program": "dft", "energy_above_hull_meV_per_atom": 0, "magnetic_order": "antiferromagnetic"}, "notes_on_the_results": {"notes": ["Spin–orbit coupling, which is left out, takes much of r²SCAN's gap, so the real masses may be far from these, and even several times lighter.", "The gap of these bands, 0.55 eV, is well under HSE06's, 1.42, so a light band's mass is probably too light.", "The remaining notes are on the crystal's structure and ground state.", "In its magnetic order, a distortion shifts atoms by up to 0.03 Å, which is averaged out in the structure that is given."]}, "run_times": {"this_property": ["r²SCAN single point with band energies, 6 runs (12 atoms, 168 k-points, spin-polarised): from 70 s (bands at 52 k-points) to 3.2 min (bands at 320 k-points) on 16 vCPUs (Intel Xeon), summing to 14 min.", "BoltzTraP2, band interpolation and Boltzmann transport (12 atoms, 18 bands, 572 irreducible k-points): 22 s on 4 vCPUs (Intel Xeon).", "Together these used 3.8 vCPU-hours."]}}